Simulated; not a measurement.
{"formula": "Hf2BiSb", "space_group": "P4mm", "property": "optical response and colour of a metal", "method": {"name": "r²SCAN", "program": "our DFT code", "known_error": "In our tests on 21 metals, its reflectance near 633 nm missed the measured one by 4 percentage points in the median, but by 19 to 28 in copper, TiN and AuAl₂, and in an earlier test by 38 in VN."}, "notes": ["The spectrum is that of independent particles, without local fields or spin–orbit coupling. The free electrons' damping isn't calculated, but taken as 0.1 eV. The transitions between bands are smeared by 0.1 eV, and their lifetimes, which would smooth peaks and dips, are left out.", "A reflectance is a flat surface's at normal incidence, and the colour is that of its mirror reflection in daylight. They and ε are means over polarisations. The film is free-standing and has that mean ε, and the sunlight is AM1.5G. The sphere is far smaller than the wavelength, and a value for a range is a mean over photon energy.", "Local fields would change ε most for light polarised perpendicular to its layers.", "The lowest plasmon is taken as the first energy at which ε₁ rises through zero with an ε₂ under 2, or under 5 if that zero is sharp. The strongest peak of energy loss can lie far higher. Over 8 eV ε₁ often grazes zero, so the plasmon can be many eV wide, and another zero could have counted. Its energy hasn't been tested against measurement."], "values": {"unscreened_plasma_energy_of_free_electrons_eV": 4.33, "least_unscreened_plasma_energy_over_polarisations_eV": 3.71, "polarisation_of_plasmon_and_onset": "across c", "lowest_plasmon_eV": 16.94, "interband_onset_eV": null, "reflectance_percent": {"450 nm": 45, "550 nm": 47, "633 nm": 49, "650 nm": 49}, "permittivity_at_633_nm": {"ε1": 5.8, "ε2": 18}, "interband_ε2": {"0.5 eV": 21, "0.75 eV": 7.0, "1 eV": 18, "1.25 eV": 18, "1.5 eV": 14, "2 eV": 17, "3 eV": 15, "5 eV": 12}, "colour_CIELAB": {"L*": 74, "a*": 0, "b*": 2, "C*": 2}, "sunlight_absorbed_by_an_opaque_piece_percent": 50, "daylight_through_a_10_nm_film_percent": 27, "width_of_hyperbolic_range_eV": 0.0, "absorption_of_a_small_sphere_in_water_um2_per_um3": {"400 to 700 nm": 13, "700 to 1350 nm": 5.7}, "mean_interband_ε2_from_800_to_2500_nm": 15}, "structure": {"cell": {"a": 3.826, "c": 6.892}, "sites": [["Hf", "1a", 0, 0, 0], ["Hf", "1b", 0.5, 0.5, 0.2682], ["Bi", "1a", 0, 0, 0.4514], ["Sb", "1b", 0.5, 0.5, 0.8392]], "relaxed_in": "r²SCAN", "starting_structure": "a calculated one from the Alexandria database"}, "ground_state": {"method": "r²SCAN", "program": "our DFT code", "energy_above_hull_meV_per_atom": 85, "magnetic_order": "none"}, "repeats": [{"of": "a metal's optical spectrum", "report": ["Where the record gives no value, any figure that this repeat has for it isn't a value either.", "Optical spectrum by independent particles, in VASP with r²SCAN, on the structure that r²SCAN relaxed in our DFT code, without local fields or spin–orbit coupling. It takes from our DFT code what the highest bands add to ε₁. The free electrons' damping isn't calculated, but taken as 0.1 eV. VASP smears the transitions by 0.21 eV, against 0.1 in our DFT code, so more of the lowest ones' absorption can show at 0.5 eV.", "The free electrons' plasma energy is 4.21 eV (4.5 across c and 3.6 along c). The plasmon is given for light polarised across c, where the crystal conducts best. That polarisation's ε₁ first rises through zero at 0.87 eV, but with an ε₂ of 20 that is too damped to count as a plasmon. The lowest zero that is sharp, or has little loss, is the plasmon at 16.62 eV.", "The transitions between bands give a mean ε₂ of 20 at 0.5 eV, 18 at 1 eV, 17 at 2 eV, 15 at 3 eV and 11 at 5 eV. Up to 8 eV, it has a peak of 19 at 1.1 eV. For light polarised across c, their ε₂ is already over 1 at 0.3 eV, the lowest energy that is looked at, so no onset is given. A clear window, in which it stays under 1 just above the plasmon, is looked for only where the plasmon lies under 5 eV.", "At 633 nm (1.96 eV) the mean ε is 6.5 + 18i, which carries no surface plasmon at this wavelength, so that the quality −ε₁/ε₂ counts as 0, and a flat surface reflects 48%, as a mean over polarisations. By axis it reflects 50% across c and 44% along c, a contrast of 6 points.", "It reflects 45% at 450 nm, 47% at 550 nm and 48% at 650 nm. In daylight that is a lightness L* of 74, with a* = 1 (red is positive and green negative) and b* = 1 (yellow is positive and blue negative), for a chroma of 2.", "An opaque piece absorbs 50% of sunlight (AM1.5G), and a free film 10 nm thick, with its ε averaged over directions, would pass 27% of daylight.", "A sphere of it in water, far smaller than the wavelength, has a cross-section for absorption, in μm² for each μm³, of 13 from 400 to 700 nm and 5.9 from 700 to 1350 nm, as means over photon energy. It has no strong, clear peak between 0.5 and 5 eV, but rises to 45 by 5 eV. The sphere's plasmon needs ε₁ near −3.5 and a small ε₂.", "From 800 to 2500 nm the transitions between bands give a mean ε₂ of 16. Within that range their ε₂ is 20 at 0.5 eV, 12 at 0.75 eV, 18 at 1 eV, 18 at 1.25 eV and 16 at 1.5 eV.", "From 3.50 eV to 4.73 eV, ε₁ is negative for one polarisation and positive for another. But to count as hyperbolic it has to be larger in size than ε₂ in both, and no such range is 0.05 eV wide. Within that stretch it comes nearest at 3.70 eV, where ε is 2.7 + 11i across c and −1.5 + 15i along c.", "These values are from the mean of the spectra on several k-meshes, whose plasma energies are 4.2, 4.2 and 4.3 eV."]}], "notes_on_the_results": {"notes": ["The free electrons' plasma energy is 4.33 eV (4.6 across c and 3.7 along c). The plasmon is given for light polarised across c, where the crystal conducts best. That polarisation's ε₁ first rises through zero at 0.84 eV, but with an ε₂ of 13 that is too damped to count as a plasmon. The lowest zero that is sharp, or has little loss, is the plasmon at 16.94 eV.", "Up to 8 eV, the mean ε₂ of the transitions between bands has local peaks of 23 at 1.1 eV and 19 at 1.9 eV. For light polarised across c, the ε₂ of the transitions between bands is already over 1 at 0.3 eV, the lowest energy that is looked at, so no onset is given. A clear window, in which it stays under 1 just above the plasmon, is looked for only where the plasmon lies under 5 eV.", "At 633 nm, depending on the polarisation, it reflects 51% across c and 44% along c, a contrast of 7 points.", "Between 0.5 and 5 eV, a small sphere of it in water absorbs with its most prominent peak at 0.82 eV, where its cross-section for each volume is 8.0 μm² per μm³ and ε is −3.4 + 9.1i for the polarisation that absorbs most. By 5 eV that cross-section has risen further, to 43. The sphere's plasmon needs ε₁ near −3.5 and a small ε₂.", "From 3.43 eV to 4.43 eV, ε₁ is negative for one polarisation and positive for another, and that is the widest of several such stretches. But to count as hyperbolic it has to be larger in size than ε₂ in both, and no such range is 0.05 eV wide. Within that stretch it comes nearest at 3.64 eV, where ε is 2.5 + 9.9i across c and −2.6 + 15i along c."]}, "run_times": {"this_property": ["Our DFT code, r²SCAN single point with independent-particle optics (4 atoms, 576 k-points, 81 bands, k·p interpolation between the k-points): 53 s on 4 vCPUs (AMD EPYC)."]}}